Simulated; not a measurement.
{"formula": "Sr2Zn3Al4Ge", "space_group": "P-4m2", "property": "orbital make-up of the electronic states", "method": {"name": "r²SCAN, with Löwdin's projections of the states", "program": "our DFT code", "known_error": "In our tests on 61 crystals, our DFT code and VASP agreed within 0.05 eV on a centre and 1 point on a share nine times in ten, but another choice of orbitals often changes a share by 10 to 60% of itself, and typically moves a centre by 0.1 eV, or by 0.3 for an early metal's d and 0.7 for a metal's p."}, "notes": ["Our DFT code projects the states on free atoms' orbitals, made orthogonal by Löwdin's method, and our own script averages over energy, so counts and shares are approximate.", "A shell's centre is the mean energy of the middle 80% of its filled states, over all its element's atoms, and its marks are the means around their 10% and 90% points. Its count includes its share of the bonds, so a formally empty shell has one too.", "In our tests against measurement (in arXiv:1505.05245 and arXiv:2007.11150), r²SCAN put the d states of Zn and Cd 1.6 to 3.2 eV too high.", "Energies are from the Fermi level, and states are counted down to −17 eV. A shell may have gaps between its marks, so its centre is a mean and needn't be a level. Weight in a distant band can pull a mark far out, and the centre too.", "Densities of states are of both spins, and are converged to about 5%, except beside narrow peaks and in dips. Those at the Fermi level are averaged over about 0.1 eV, so beside a steep edge they take in its tail.", "The rest of the states lies in shells that aren't named, such as most elements' outer s, or in no orbital, as between the atoms. Most metals' empty p shells aren't projected on, so their neighbours' counts and shares take in part of that weight.", "The empty d shell of Sr is projected on for the shares, and not for the counts.", "The d shell of Sr is wide enough to take in part of the neighbours' states, so its weight at the Fermi level can be too high."], "values": {"filled_shells": {"Zn 3d": {"electrons_per_atom": 9.9, "centre_eV": -7.55, "lower_mark_eV": -7.8, "upper_mark_eV": -7.4}, "Al 3p": {"electrons_per_atom": 2.8, "centre_eV": -2.73, "lower_mark_eV": -7.2, "upper_mark_eV": -0.6}, "Ge 4s": {"electrons_per_atom": 1.4, "centre_eV": -8.83, "lower_mark_eV": -10.6, "upper_mark_eV": -3.2}, "Ge 4p": {"electrons_per_atom": 3.2, "centre_eV": -3.49, "lower_mark_eV": -6.9, "upper_mark_eV": -0.9}}, "states_at_the_fermi_level_per_eV_per_atom": 0.28, "mean_states_per_eV_per_atom_in_ranges_from_the_fermi_level": {"−1.5 to 0 eV": 0.43, "−0.3 to 0 eV": 0.36, "0 to 0.3 eV": 0.27, "0 to 1.5 eV": 0.24}, "shares_at_the_fermi_level_percent": {"Al 3p": 46, "Sr 4d": 23, "Ge 4p": 7, "Ge 4s": 1, "Zn 3d": 1, "the rest": 21}, "states_at_the_fermi_level_per_eV_per_atom_of_its_element": {"Sr 4d": 0.33, "Zn 3d": 0.01, "Al 3p": 0.33, "Ge 4s": 0.034, "Ge 4p": 0.19}}, "structure": {"cell": {"a": 4.344, "c": 10.982}, "sites": [["Sr", "2g", 0, 0.5, 0.2469], ["Zn", "1a", 0, 0, 0], ["Zn", "2g", 0, 0.5, 0.6352], ["Al", "1c", 0.5, 0.5, 0.5], ["Al", "1d", 0, 0, 0.5], ["Al", "2g", 0, 0.5, 0.8679], ["Ge", "1b", 0.5, 0.5, 0]], "relaxed_in": "r²SCAN", "starting_structure": "a calculated one from the Alexandria database"}, "ground_state": {"method": "r²SCAN", "program": "our DFT code", "energy_above_hull_meV_per_atom": 52, "magnetic_order": "none"}, "notes_on_the_results": {"notes": ["Within 1.5 eV of the Fermi level the density of states, per eV and atom and averaged over about 0.1 eV, is highest (0.55) at −1.35 eV. Within 1.5 eV of the Fermi level it is lowest (0.17) at +0.75 eV."]}, "run_times": {"this_property": ["Our DFT code, r²SCAN single point with density of states, 2 runs (10 atoms, 256 k-points, 1,350-point k-mesh for the density of states): 21 to 22 s each on 16 vCPUs (AMD EPYC).", "Of these, the runs added for the analysis of the shells (methods run: r²SCAN) used 5.9 vCPU-minutes.", "Of these, the runs added for the analysis of the Fermi level (methods run: r²SCAN) used 5.6 vCPU-minutes.", "A calculation may also rest on runs that weren't added for it."]}}